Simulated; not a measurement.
{"formula": "Fr2SeCl6", "space_group": "Fm-3m", "property": "spin–orbit splittings at the band edges", "method": {"name": "r²SCAN with spin–orbit coupling", "program": "dft", "known_error": "In our tests on 11 semiconductors with no atom heavier than tellurium, r²SCAN's split-off energies were typically 5% under the measured ones (in Carrier and Wei, arXiv:cond-mat/0403409), while its gaps are usually too narrow, and its spin splittings have had only one test against measurement (Sakano et al., arXiv:1205.3005)."}, "notes": ["The bands, and so the gap, were made self-consistent with spin–orbit coupling, with no atom moved.", "The crystal has an inversion, which with time reversal keeps every level twofold, so no band's spins are split.", "The remaining notes are on the crystal's structure and ground state.", "Nearly all the compounds of Fr from which the hull is built are copies of like elements' compounds, so a missing competing phase is likelier than usual.", "The gap of a halide in r²SCAN+rVV10 is typically 25 to 35% too narrow, by our tests."], "values": {"r²SCAN_gap_without_the_coupling_eV": 2.8, "r²SCAN_gap_with_the_coupling_eV": 2.77, "valence_top_at": "W", "conduction_bottom_at": "L", "valence_spin_splitting_meV": 0, "valence_spin_splitting_coefficient_α_eV_Å": 0, "conduction_spin_splitting_meV": 0, "conduction_spin_splitting_coefficient_α_eV_Å": 0}, "structure": {"cell": {"a": 10.36}, "sites": [["Fr", "8c", 0.25, 0.25, 0.25], ["Se", "4a", 0, 0, 0], ["Cl", "24e", 0.2341, 0, 0]], "relaxed_in": "r²SCAN+rVV10", "starting_structure": "a guess, made by putting other elements into another crystal's structure, with its cell estimated from like compounds, by learned potentials and a fit to DFT's volumes"}, "ground_state": {"method": "r²SCAN+rVV10", "program": "dft", "energy_above_hull_meV_per_atom": 0, "magnetic_order": "none"}, "notes_on_the_results": {"notes": ["Without the coupling, neither edge is a threefold level that lies clear of the other bands, so no split-off energy is given."]}, "run_times": {"this_property": ["r²SCAN single point, 2 runs (9 atoms): 8 s (5×5×5 k-mesh) and 10 s (4×4×4 k-mesh) on 4 vCPUs (Intel Xeon).", "r²SCAN single point with band energies, 2 runs (9 atoms, 4×4×4 k-mesh): 14 s (bands at 13 k-points) and 15 s (bands at 22 k-points) on 4 vCPUs (Intel Xeon).", "r²SCAN+SOC single point with band energies (9 atoms, 4×4×4 k-mesh, with a search for the band edges over many further k-points): 28 s on 16 vCPUs (AMD EPYC).", "Together these used 11 vCPU-minutes."]}}